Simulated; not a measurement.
{"formula": "CaGa2As2", "space_group": "R-3m", "property": "point defect", "of": {"defect": "Se on As's site"}, "method": {"name": "r²SCAN supercell at one k-point, searched from several starting structures in PBEsol, corrected for its size, and set against HSE06's band edges", "program": "VASP 6.6.1, with our DFT code for the band edges and the permittivity, and pydefect 0.10.1 for the correction", "known_error": "Twenty donors' levels were 0.15 eV from measured ones on average, but the seven deeper than 0.1 eV were 0.4 off and the worst 1.4; formation energies were 0.5 eV off for Schottky and Frenkel pairs, nearly all in halides, and a like calculation of neutral oxygen vacancies was 0.8 eV off."}, "notes": ["Only the nearest neighbours are listed, so longer bonds may be left out."], "caution": "Some of these results are doubtful; see the notes after them.", "values": {"host_band_gap_eV": 0.4, "stable_charges": [1, 0], "transition_levels": [{"charges": "+1/0", "above_valence_band_eV": 0.39, "below_conduction_band_eV": 0.01, "kind": "shallow donor"}], "formation_energy_with_fermi_level_at_valence_band_top_eV": {"+1": 1.75, "0": 2.13, "-1": 2.62}, "formation_energy_with_fermi_level_in_mid_gap_eV": 1.94, "growth_for_these_energies": {"favours_the_defect": "most", "chemical_potentials_from_elements_at_0_K_eV": {"Se": -2.58, "As": -0.9}, "in_equilibrium_with": ["solid GaAs from the Materials Project", "solid CaGa₄ from the Materials Project", "solid CaSe from the Materials Project"]}}, "structure": {"cell": {"a": 3.987, "c": 24.966}, "sites": [["Ca", "3a", 0, 0, 0], ["Ga", "6c", 0, 0, 0.4513], ["As", "6c", 0, 0, 0.2564]], "relaxed_in": "r²SCAN", "starting_structure": "a calculated one from the Materials Project"}, "ground_state": {"method": "r²SCAN", "program": "our DFT code", "energy_above_hull_meV_per_atom": 0, "magnetic_order": "none"}, "notes_on_the_results": {"notes": ["Charges from +1 to −1 were calculated, in a supercell of 50 atoms whose images lie 10.3 Å apart. There, at one mean-value k-point, away from Γ, VASP relaxed twelve defect structures with PBEsol, and then, with r²SCAN, the best at each charge that the defect held. A relaxation stops, often at its first step in the second functional, once it is predicted to gain under 4 meV more in the first or 8 meV in the second, and that gain is counted. One that runs out of steps may have up to 50 meV left. The size correction (after Kumagai and Oba) uses a static permittivity of 16.5 to 19.5 by axis, from our DFT code's perturbation theory with r²SCAN. That functional gives this crystal a direct gap of only 0.23 eV, so the permittivity is a rough one, from a coarse k-mesh that avoids the points of high symmetry.", "Aligned by the mean electrostatic potential, HSE06's valence-band top lies 0.09 eV below r²SCAN's, and its conduction-band bottom 0.14 eV above r²SCAN's, whose gap is 0.17 eV with the supercell's settings. Unless it is said below, a deep level stays put while those edges move, so its depth changes by that edge's shift.", "The level (+1/0) is shallow: no deeper state of its electron was found by a search that began in PBEsol, and a hydrogen-like model with a calculated band mass of 0.23 free-electron masses binds it by roughly 0.01 eV. No negative state was found to be stable in the gap (though the crossing (+1/−1) lies only 0.04 eV inside the conduction band).", "At a charge of +1, it has 3 Ga at 2.65 Å and 3 Ca at 3.05 Å, where As had 3 Ga at 2.52 Å and 3 Ca at 3.00 Å.", "At a charge of −1 it or the atoms near it can rearrange, but the best such structure that was found misses being stable by 0.09 eV where it comes nearest: it has 2 Ga at 2.56 Å and 3 Ca at 2.92 to 3.02 Å, where As had 3 Ga at 2.52 Å and 3 Ca at 3.00 Å (of which 1 Ga is now 4.11 Å away), and one Ga atom has moved 1.5 Å away from the defect's site.", "Another form of this crystal is 2 meV per atom lower, so this one may be unstable to a distortion that this supercell can't hold.", "The remaining notes are on the crystal's structure and ground state.", "In r²SCAN, a gap as narrow as this crystal's is often half the real one, or less."]}, "run_times": {"this_property": ["Our DFT code, r²SCAN single point (5 atoms, 100 k-points): 5 s on 4 vCPUs (Intel Xeon 6975P-C).", "Our DFT code, HSE06 single point with band energies, 2 runs (5 atoms, 196 k-points, bands at 3 k-points): 32 to 47 s each on 16 vCPUs (AMD EPYC).", "Our DFT code, r²SCAN single point with band energies (5 atoms, 200 k-points, bands at 4 k-points): 8 s on 4 vCPUs (AMD EPYC 9R45).", "Our DFT code, r²SCAN DFPT permittivity and Born charges with their ground state (5 atoms, 100 k-points): 3.2 min on 4 vCPUs (Intel Xeon 6975P-C).", "Our DFT code, r²SCAN DFPT Γ-point phonons with their ground state (5 atoms, 100 k-points): 12 min on 4 vCPUs (AMD EPYC 7R32).", "pydefect, finite-size charge corrections, 11 runs: 2 to 3 s each on 4 vCPUs (AMD EPYC), summing to 30 s.", "Its runs, timed or not, include those on the perfect crystal, and any on an element, but not those behind its hull of competing phases."]}}